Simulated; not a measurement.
{"formula": "Cr2V4O13", "space_group": "P2_1/c", "property": "refractive index and optical absorption", "method": {"name": "r²SCAN+U by independent particles, moved to HSE06's gap, without excitons, local fields, phonons or spin–orbit coupling", "program": "dft", "known_error": "We have no test on magnets, and in our tests on 54 other crystals with direct gaps over 1.2 eV, it missed the refractive index measured below the gap by 3% on average."}, "notes": ["In a magnet one shift for all transitions is crude, and those within an ion's own shell, which colour many such crystals, are missing.", "The onsets share the error of HSE06's gap. In our tests on 44 magnetic insulators of 3d metals, HSE06 missed the measured gap, mostly an edge of absorption, by 0.7 eV on average, and was usually too wide.", "Coordinates of k are in the reciprocal axes of the conventional cell.", "The remaining notes are on the crystal's structure and ground state.", "In our tests on oxides, the gap in r²SCAN with a U missed measured ones by 0.5 eV on average, and was about as often too wide as too narrow.", "r²SCAN+U can choose the wrong magnetic order, or give one to a crystal that really has none."], "values": {"refractive_index_at_long_wavelengths": 2.09, "electronic_permittivity": 4.38, "refractive_index_at_589_nm": 2.19, "refractive_index_at_589_nm_by_polarisation": {"at 40° from c": 2.17, "at 27° from a": 2.18, "along b": 2.21}, "birefringence_at_long_wavelengths": 0.039, "birefringence_at_589_nm": 0.041, "abbe_number": 15, "onset_of_direct_absorption_at_1_per_μm_eV": 3.47, "onset_above_band_gap_eV": 0.06, "onset_of_direct_absorption_at_10_per_μm_eV": 3.79, "direct_absorption_at_589_nm_per_μm": 0, "efficiency_of_an_ideal_solar_cell_0.5_μm_thick_by_direct_absorption_percent": 1.3}, "structure": {"cell": {"a": 8.292, "b": 9.323, "c": 14.516, "beta": 102.6}, "sites": [["Cr", "4e", 0.1896, 0.0012, 0.0156], ["Cr", "4e", 0.3127, 0.5012, 0.9921], ["V", "4e", 0.0347, 0.2106, 0.5936], ["V", "4e", 0.2464, 0.2231, 0.8293], ["V", "4e", 0.3585, 0.7388, 0.6746], ["V", "4e", 0.4575, 0.7067, 0.4081], ["O", "4e", 0.0067, 0.1144, 0.0472], ["O", "4e", 0.1131, 0.2244, 0.7171], ["O", "4e", 0.1501, 0.634, 0.9261], ["O", "4e", 0.1585, 0.1159, 0.5414], ["O", "4e", 0.1772, 0.1123, 0.9007], ["O", "4e", 0.2164, 0.6172, 0.6292], ["O", "4e", 0.2743, 0.1146, 0.3769], ["O", "4e", 0.3444, 0.6169, 0.1068], ["O", "4e", 0.3551, 0.616, 0.4751], ["O", "4e", 0.3423, 0.7103, 0.2895], ["O", "4e", 0.3574, 0.1325, 0.0855], ["O", "4e", 0.4436, 0.1615, 0.8168], ["O", "4e", 0.4897, 0.6163, 0.9514]], "relaxed_in": "r²SCAN+U (U = 1 eV on Cr and 1 eV on V)", "starting_structure": "a calculated one from the Materials Project"}, "ground_state": {"method": "r²SCAN+U", "program": "dft", "energy_above_hull_meV_per_atom": 0, "magnetic_order": "antiferromagnetic"}, "notes_on_the_results": {"notes": ["Every transition is moved up by 1.23 eV, which makes the least direct gap 3.46 eV, as in HSE06. The band gap in HSE06 is 3.42 eV, and without phonons nothing is absorbed between the two.", "The transition across r²SCAN+U's least direct gap, at a point near k = (0.13, 0.17, −0.08), is weak: its Kane energy 2|p|²/m is 0.01 eV, as a mean over polarisations. Several states lie at each end, and the Kane energy is summed over those at one end. The first transition at that point whose mean Kane energy is 1 eV or more lies 1.60 eV higher.", "The polarisations' onsets lie close together: their spread, from where one reaches 1 per μm to where all do, is 0.03 eV.", "Up to 10 eV, the mean ε₂, smoothed by 0.1 eV, has peaks of 2.6 at 4.1 eV and 6.2 at 5.6 eV."]}, "run_times": {"this_property": ["HSE06 single point with band energies (76 atoms, 4 k-points, bands at 3 k-points, spin-polarised): 99 s on 32 vCPUs (AMD EPYC).", "r²SCAN+U single point with independent-particle optics (76 atoms, 36 k-points, 666 bands, k·p interpolation between the k-points, spin-polarised): 8.7 min on 16 vCPUs (AMD EPYC).", "r²SCAN+U single point with independent-particle optics (76 atoms, 36 k-points, 1 k-point for the optics, 228 empty bands, spin-polarised): 13 min on 16 vCPUs (AMD EPYC).", "Together these used 6.6 vCPU-hours."]}}